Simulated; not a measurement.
{"formula": "HgZn2Se3", "space_group": "Cc", "property": "point defect", "of": {"defect": "Li on Zn's site", "site": ["Zn", "4a", 0.0034, 0.2545, 0.5056]}, "method": {"name": "r²SCAN+rVV10 supercell at one k-point, searched from several starting structures in PBEsol, corrected for its size, and set against HSE06's band edges", "program": "VASP 6.6.1, with our DFT code for the band edges and the permittivity, and pydefect 0.10.1 for the correction", "known_error": "Twenty-four acceptors' levels were 0.26 eV from measured ones on average, and mostly too deep; formation energies were 0.5 eV off for Schottky and Frenkel pairs, nearly all in halides, and a like calculation of neutral oxygen vacancies was 0.8 eV off."}, "notes": ["Only the nearest neighbours are listed, so longer bonds may be left out.", "The remaining notes are on the crystal's structure and ground state.", "Without spin–orbit coupling, a narrow gap in r²SCAN+rVV10 of a compound of Sb, Te, Hg or Tl can be too wide as well as too narrow.", "With spin–orbit coupling a gap in r²SCAN+rVV10 is usually too narrow, so it needn't be nearer the real one than the gap without."], "caution": "Some of these results are doubtful; see the notes after them.", "values": {"host_band_gap_eV": 1.44, "stable_charges": [0, -1], "transition_levels": [{"charges": "0/-1", "above_valence_band_eV": 0.04, "below_conduction_band_eV": 1.4, "kind": "shallow acceptor"}], "formation_energy_with_fermi_level_at_valence_band_top_eV": {"+1": 1.33, "0": 0.85, "-1": 0.89}, "formation_energy_with_fermi_level_in_mid_gap_eV": 0.17, "growth_for_these_energies": {"favours_the_defect": "most", "chemical_potentials_from_elements_at_0_K_eV": {"Li": -2.13, "Zn": -1.66}, "in_equilibrium_with": ["the phases into which the crystal would decompose, in its place", "elemental Se", "solid ZnSe from the Materials Project", "solid Li₂Se from the Materials Project"]}}, "structure": {"cell": {"a": 7.094, "b": 12.335, "c": 7.073, "beta": 109.09}, "sites": [["Hg", "4a", 0, 0.0873, 0], ["Zn", "4a", 0.0025, 0.417, 0.0037], ["Zn", "4a", 0.0034, 0.2545, 0.5056], ["Se", "4a", 0.1055, 0.4184, 0.3698], ["Se", "4a", 0.1379, 0.2629, 0.8726], ["Se", "4a", 0.1405, 0.0947, 0.3961]], "relaxed_in": "r²SCAN+rVV10", "starting_structure": "a calculated one from the Alexandria database"}, "ground_state": {"method": "r²SCAN+rVV10", "program": "our DFT code", "energy_above_hull_meV_per_atom": 15, "magnetic_order": "none"}, "notes_on_the_results": {"notes": ["Charges from +1 to −1 were calculated, in a supercell of 48 atoms whose images lie 10.8 Å apart. There, at one mean-value k-point, away from Γ, VASP relaxed nine defect structures with PBEsol, and then, with r²SCAN+rVV10, the best at each charge that the defect held. A relaxation stops, often at its first step in the second functional, once it is predicted to gain under 4 meV more in the first or 8 meV in the second, and that gain is counted. One that runs out of steps may have up to 50 meV left. The size correction (after Kumagai and Oba) uses a static permittivity of 12.6 to 13.4 by axis. Of two sites it is on the one that is lowest at a charge of −1, by 0.04 eV in PBEsol. Its other charges were started only there, and on another site its levels may differ.", "Aligned by the mean electrostatic potential, HSE06's valence-band top lies 0.29 eV below r²SCAN+rVV10's, and its conduction-band bottom 0.28 eV above r²SCAN+rVV10's, whose gap is 0.87 eV with the supercell's settings. These values leave out spin–orbit coupling, which narrows the ground state's gap by 0.11 eV. Unless it is said below, a deep level stays put while those edges move, so its depth changes by that edge's shift.", "The level (0/−1) is shallow: no deeper state of its hole was found by a search that began in PBEsol, and a hydrogen-like model with a calculated band mass of 0.45 free-electron masses binds it by roughly 0.037 eV. No positive state was found to be stable in the gap (though the crossing (+1/−1) lies only 0.22 eV inside the valence band).", "At a charge of −1, it has 4 Se at 2.47 Å, where Zn had 4 Se at 2.43 to 2.46 Å.", "At a charge of +1 it or the atoms near it can rearrange, but the best such structure that was found misses being stable by 0.48 eV where it comes nearest: it has 4 Se at 2.39 to 2.51 Å, where Zn had 4 Se at 2.43 to 2.46 Å, and lies 0.6 Å off the site, and 2 Se atoms have moved 0.8 to 0.9 Å off their sites, and two Se have formed a bond of 2.42 Å.", "These energies put the crystal 15 meV per atom above its competing phases of other formulas, which is within the functional's error, so it is taken as level with them, which narrows the chemical potentials' range or fixes them.", "With the Fermi level less than 0.55 eV below the conduction-band bottom its energy is below zero, so it would form until it had pushed the Fermi level back."]}, "run_times": {"this_property": ["Our DFT code, r²SCAN single point, 2 runs (12 atoms): 14 s (36 k-points) and 34 s (135 k-points) on 4 vCPUs (AMD EPYC).", "Our DFT code, r²SCAN single point with band energies (12 atoms, 100 k-points, bands at 150 k-points): 22 s on 16 vCPUs (AMD EPYC).", "Our DFT code, r²SCAN single point with band energies, 2 runs (12 atoms): 22 s (4×4×4 k-mesh, bands at 4 k-points) and 26 s (100 k-points, bands at 5 k-points) on 4 vCPUs (AMD EPYC).", "Our DFT code, HSE06 single point (12 atoms, 4×4×4 k-mesh): 2.6 min on 16 vCPUs (AMD EPYC).", "Our DFT code, r²SCAN DFPT Γ-point phonons, permittivity and Born charges with their ground state (12 atoms, 100 k-points, further k-points of its own for the field's response): 3.1 min on 16 vCPUs (AMD EPYC).", "pydefect, finite-size charge corrections, 8 runs: 2 s each on 4 vCPUs, summing to 16 s.", "Its runs, timed or not, include those on the perfect crystal, and any on an element, but not those behind its hull of competing phases."]}}